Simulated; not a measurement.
{"formula": "TlAgSnF6", "space_group": "P312", "property": "orbital make-up of the electronic states", "method": {"name": "r²SCAN, with Löwdin's projections of the states", "program": "our DFT code", "known_error": "In our tests on 61 crystals, our DFT code and VASP agreed within 0.05 eV on a centre and 1 point on a share nine times in ten, but another choice of orbitals often changes a share by 10 to 60% of itself, and typically moves a centre by 0.1 eV, or by 0.3 for an early metal's d and 0.7 for a metal's p."}, "notes": ["Our DFT code projects the states on free atoms' orbitals, made orthogonal by Löwdin's method, and our own script averages over energy, so counts and shares are approximate.", "A shell's centre is the mean energy of the middle 80% of its filled states, over all its element's atoms, and its marks are the means around their 10% and 90% points. Its count includes its share of the bonds, so a formally empty shell has one too.", "What a shell has below the lowest energy that is counted, as in the 2s bands of N, O and F, is left out, so its count can be short.", "Energies are from the valence-band top, and states are counted down to −12 eV, or −17 for Tl 6s and Sn 5s. A shell may have gaps between its marks, so its centre is a mean and needn't be a level. Weight in a distant band can pull a mark far out, and the centre too.", "The shares of the highest filled and the lowest empty state are means over any states that are degenerate with them. Those within 0.3 eV can differ, since a flatter band nearby can outweigh that state.", "The rest of the states lies in shells that aren't named, such as most elements' outer s, or in no orbital, as between the atoms. Most metals' empty p shells aren't projected on, so their neighbours' counts and shares take in part of that weight.", "These states are calculated without spin–orbit coupling, which would split Sn 5p and Tl 6p.", "The remaining notes are on the crystal's structure and ground state.", "r²SCAN puts Cu's and Ag's filled d levels too high, so such a compound's gap is typically 1 to 2 eV too narrow, and can close.", "With spin–orbit coupling a gap in r²SCAN is usually too narrow, so it needn't be nearer the real one than the gap without."], "values": {"filled_shells": {"Tl 6s": {"electrons_per_atom": 1.9, "centre_eV": -2.21, "lower_mark_eV": -5.0, "upper_mark_eV": -1.1}, "Tl 6p": {"electrons_per_atom": 0.3, "centre_eV": -3.95, "lower_mark_eV": -5.3, "upper_mark_eV": -2.9}, "Ag 4d": {"electrons_per_atom": 10.0, "centre_eV": -0.51, "lower_mark_eV": -2.0, "upper_mark_eV": 0.0}, "Sn 5s": {"electrons_per_atom": 0.5, "centre_eV": -7.44, "lower_mark_eV": -7.5, "upper_mark_eV": -7.1}, "Sn 5p": {"electrons_per_atom": 0.7, "centre_eV": -5.13, "lower_mark_eV": -5.5, "upper_mark_eV": -3.3}, "F 2p": {"electrons_per_atom": 5.6, "centre_eV": -3.76, "lower_mark_eV": -5.5, "upper_mark_eV": -2.7}}, "shares_within_0.3_eV_of_the_valence_band_top_percent": {"Ag 4d": 83, "F 2p": 15, "Tl 6s": 1, "the rest": 1}, "shares_within_0.3_eV_of_the_conduction_band_bottom_percent": {"Tl 6p": 31, "Sn 5s": 18, "F 2p": 13, "Tl 6s": 1, "the rest": 37}, "shares_of_the_highest_filled_state_percent": {"Ag 4d": 79, "F 2p": 17, "Tl 6s": 3}, "shares_of_the_lowest_empty_state_percent": {"Tl 6p": 35, "Sn 5s": 17, "F 2p": 12, "the rest": 37}}, "structure": {"cell": {"a": 6.058, "c": 5.433}, "sites": [["Tl", "1a", 0, 0, 0], ["Ag", "1d", "1/3", "2/3", 0.5], ["Sn", "1f", "2/3", "1/3", 0.5], ["F", "6l", 0.4016, 0.0587, 0.7053]], "relaxed_in": "r²SCAN", "starting_structure": "a calculated one from the Alexandria database"}, "ground_state": {"method": "r²SCAN", "program": "our DFT code", "energy_above_hull_meV_per_atom": 22, "magnetic_order": "none"}, "run_times": {"this_property": ["Our DFT code, r²SCAN single point with density of states (9 atoms, 5×5×5 k-mesh, 1,210-point k-mesh for the density of states): 31 s on 16 vCPUs (Intel Xeon)."]}}